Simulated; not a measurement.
{"material": "HfO2 with Al on 6.25% of the cation sites, Ti on 3.12% of the cation sites and compensating vacancies on 1.56% of the O sites, stress-free", "series": ["Fluorite oxides with 2 Al on cation sites, 1 Ti on cation sites and 1 anion vacancy, in a cell of 32 formula units, stress-free: the host changes", "HfO2 with 2 Al on cation sites, 1 X on cation sites and 1 anion vacancy, in a cell of 32 formula units, stress-free: the element X changes", "HfO2 with 2 X on cation sites, 1 Ti on cation sites and 1 anion vacancy, in a cell of 32 formula units, stress-free: the element X changes", "HfO2 with 2n Al on cation sites, n Ti on cation sites and n anion vacancies, in a cell of 32 formula units, stress-free: the number n changes"], "method": "Plane-wave PAW DFT in our DFT code, with static nuclei, in a neutral periodic cell of 32 formula units, Hf29Al2TiO63. Structures were searched with the learned potential PET-MAD, which also proposed the steps, and relaxed on r²SCAN+rVV10's forces at the k-point (¼, ¼, ¼). Values in r²SCAN, PBEsol and LDA are each relaxed again in that functional, on its own lattice, and HSE06's are single points on the r²SCAN+rVV10 structures. Energies, gaps and charges are taken on four k-points that include Γ, after a search for lower electronic states, which also tries spin in the main method, and in the others if the gap is narrow. A gap is between the last filled and the first empty level there, a defect's included. The smooth cutoff is centred at 570 eV, or 510 eV in HSE06. The cell's edges are free and its angles held. The polar phase's long axis is a, its polar and spacer layers alternate along b, and its polar axis is c. Space groups are those of the pure oxides. The starting state was tested for a plateau by relaxing its atoms further, towards 0.001 eV/Å, and then its cell if they moved, and any fall of over 0.5 meV per formula unit was kept. The reversed states and any minimum on a route weren't tested so. The cations are in one fixed quasi-random arrangement. Coordinations are Hoppe's effective ones, with their weighted bond lengths. The dopants' and vacancies' sites aren't searched again in the reversed state, so it can differ in energy. Uniform reversal is a climbing elastic band on which the rows of anions along c are held in step, as is the ions' net shift along a and b. The atoms are otherwise free. A barrier is its top over the starting state. That top wasn't tested for a second unstable direction, so a lower way may lie beside it. The polarisation is half the charge that a reversal moves along c, by Berry phases. Those phases, and the images' and the reversed state's energies, are at (¼, ¼, ¼). The steepest slope is the field along c at which the band's own path would run downhill throughout. Nothing is relaxed in a field, so it only estimates the intrinsic coercive field. Real films switch by nuclei and moving walls, at lower fields. The free path holds no atoms, and its barrier depends on the cell's size. It was searched with PET-MAD, on which its way between the saddles rests. The other methods have only the saddle that is highest in the main one.", "known_errors": ["The checks against measurements give mean differences, for r²SCAN+rVV10 unless another method is named. Our marks were set beforehand. A value's is in brackets, and changes between compositions or stresses have to be within 50% of their size, with 80% going the right way.", "The polarisation by the tetragonal route, against spontaneous ones inferred from Y-doped HfO2 films: 12% off on 3 values (mark 20%). This met our marks.", "That polarisation, against √3 times the remanent one of (111) HfO2 films with Ce, Y or Zr: 2.1 times as large on 5 values (mark 20%); the changes are 46% off; 2 of 2 go the right way. This missed our marks. A remanent value counts only the part of a film that is polar and switches.", "The steepest slope of a uniform reversal's energy against its polarisation, on the route where it's least, against the coercive fields along c of (111) HfO2 films with Ce, Y or Zr: 7.7 times as large on 5 values (mark 50%). This missed our marks. Films switch by nuclei and moving walls.", "Barriers have no measured values. Other dopants weren't checked, nor the effects of vacancies or strain.", "VASP's r²SCAN+rVV10 differs by 4% on 22 barriers (of 74 meV per formula unit on average).", "In undoped crystals, on 24 barriers (of 106 meV per formula unit on average), the differences from the RPA are 5% for r²SCAN+rVV10, 7% for r²SCAN, 5% for PBEsol, 9% for LDA and 12% for HSE06.", "The free path is searched twice, the second time harder, and the lower sound one is kept. ", "Our DFT code warns that the Berry phases' mesh is coarse, but 2×2×4 k-points changed 15 polarisations by 0.3% at most.", "Another quasi-random arrangement of the dopants changed 48 uniform barriers by 11% on average, and 37 meV per formula unit at most."], "doubts": ["Some of these results are doubtful; see the notes after them."], "starting_state": {"r²SCAN+rVV10": {"a_b_c_A": [5.226, 4.986, 5.029], "volume_per_cation_site_A3": 32.76, "by_element": {"Al": {"coordination": 5.1, "bond_A": 1.913, "bader_charge_e": 2.59}, "Hf": {"coordination": 6.6, "bond_A": 2.122, "bader_charge_e": 2.73}, "Ti": {"coordination": 5.5, "bond_A": 1.951, "bader_charge_e": 2.35}, "O": {"coordination": 3.3, "bond_A": 2.1, "bader_charge_e": -1.38}}, "mean_anion_shifts_from_fluorite_A": {"tetragonal_along_a": 0.36, "polar_along_c": 0.236, "antipolar_along_c": 0.253}}, "gap_eV": {"r²SCAN+rVV10": 3.73, "HSE06": 5.03}}, "uniform_reversal": {"by the tetragonal structure": {"motion": "The threefold oxygens go back through their fluorite sites, and the same layers end polar.", "barrier_meV_per_formula_unit": {"r²SCAN+rVV10": 71.6, "r²SCAN": 66.5, "PBEsol": 69.0, "LDA": 66.8, "HSE06": 66.1}, "polarisation_uC_per_cm2": {"r²SCAN+rVV10": 45.5, "r²SCAN": 42.5, "PBEsol": 46.3, "LDA": 49.0}, "steepest_slope_as_a_field_there_and_back_MV_per_cm": {"r²SCAN+rVV10": [11.9, 10.8], "r²SCAN": [19.9, 7.7], "PBEsol": [14.0, 11.4], "LDA": [9.0, 11.6]}, "reversed_state's_energy_meV_per_formula_unit": {"r²SCAN+rVV10": 43.3, "r²SCAN": 43.8, "PBEsol": 39.5, "LDA": 40.2}, "r²SCAN+rVV10": {"tetragonal_minimum": "a distorted one, in which only 47% of the Hf and Zr that could have eight bonds keep them", "anions'_mean_travel_against_the_cations_A": 0.482, "effective_charge_of_an_anion_over_that_travel_e": -1.96, "images": {"charge_switched_uC_per_cm2": [0.0, 6.2, 12.8, 19.9, 26.8, 34.3, 41.1, 44.9, 56.8, 70.5, 77.7, 84.4, 90.9], "energy_meV_per_formula_unit": [0.0, 5.6, 17.3, 27.4, 31.0, 27.4, 23.5, 30.8, 56.0, 71.9, 66.0, 51.7, 43.3], "largest_force_left_eV_per_A": 0.04}}, "top": {"r²SCAN+rVV10": {"a_b_c_A": [5.235, 5.02, 5.029], "volume_per_cation_site_A3": 33.04, "by_element": {"Al": {"coordination": 4.3, "bond_A": 1.875, "bader_charge_e": 2.59}, "Hf": {"coordination": 6.2, "bond_A": 2.108, "bader_charge_e": 2.73}, "Ti": {"coordination": 5.0, "bond_A": 1.951, "bader_charge_e": 2.35}, "O": {"coordination": 3.0, "bond_A": 2.087, "bader_charge_e": -1.38}}, "mean_anion_shifts_from_fluorite_A": {"tetragonal_along_a": 0.347, "polar_along_c": -0.136, "antipolar_along_c": -0.15}}, "gap_eV": {"r²SCAN+rVV10": 3.5, "HSE06": 4.8}}}, "with the layers changing roles": {"motion": "The spacer layers turn polar as the polar ones turn into spacers. Halfway is the Pbcn structure, or the tetragonal one where the antipolar shift vanishes.", "barrier_meV_per_formula_unit": {"r²SCAN+rVV10": 66.5, "r²SCAN": 44.1, "PBEsol": 67.6, "HSE06": 34.8}, "HSE06_along_the_band": {"about": "The r²SCAN+rVV10 top is image 8, where the start is 0. HSE06 was run on each inner image whose r²SCAN+rVV10 energy over the start is positive and exceeds 80% of HSE06's at that top, and its highest counts as its top. Its own path wasn't relaxed.", "energy_by_image_meV_per_formula_unit": {"2": 16.5, "3": 28.2, "4": 25.2, "5": 17.6, "6": 10.8, "7": 18.3, "8": 29.8, "9": 34.8, "10": 30.9, "11": 21.0}}, "polarisation_uC_per_cm2": {"r²SCAN+rVV10": 43.5, "r²SCAN": 40.8, "PBEsol": 44.5, "LDA": 47.3}, "steepest_slope_as_a_field_there_and_back_MV_per_cm": {"r²SCAN+rVV10": [13.5, 10.3], "r²SCAN": [10.2, 6.9], "PBEsol": [13.4, 10.4]}, "reversed_state's_energy_meV_per_formula_unit": {"r²SCAN+rVV10": 19.8, "r²SCAN": 18.9, "PBEsol": 20.0, "LDA": 22.3}, "no_field": "In LDA the band takes another way, or is too irregular for one.", "antipolar_shift_near_halfway_A": {"r²SCAN+rVV10": 0.37, "r²SCAN": 0.38, "PBEsol": 0.37, "LDA": 0.04}, "r²SCAN+rVV10": {"anions'_mean_travel_against_the_cations_A": 0.465, "effective_charge_of_an_anion_over_that_travel_e": -1.94, "images": {"charge_switched_uC_per_cm2": [0.0, 9.6, 19.4, 28.4, 37.5, 41.3, 44.9, 46.4, 52.4, 59.9, 68.5, 78.0, 87.0], "energy_meV_per_formula_unit": [0.0, 9.8, 34.1, 56.5, 65.1, 64.3, 64.3, 64.3, 66.7, 63.2, 49.6, 29.9, 19.8], "largest_force_left_eV_per_A": 0.06}}, "top": {"r²SCAN+rVV10": {"a_b_c_A": [5.482, 4.946, 5.095], "volume_per_cation_site_A3": 34.54, "by_element": {"Al": {"coordination": 5.2, "bond_A": 1.905, "bader_charge_e": 2.6}, "Hf": {"coordination": 5.7, "bond_A": 2.08, "bader_charge_e": 2.73}, "Ti": {"coordination": 5.6, "bond_A": 1.944, "bader_charge_e": 2.38}, "O": {"coordination": 2.9, "bond_A": 2.062, "bader_charge_e": -1.38}}, "mean_anion_shifts_from_fluorite_A": {"tetragonal_along_a": 0.484, "polar_along_c": -0.049, "antipolar_along_c": 0.312}}, "gap_eV": {"r²SCAN+rVV10": 3.8, "HSE06": 5.12}}}, "across the cation planes": {"motion": "The threefold oxygens go on through a plane of cations, by the Pbcm structure. That moves charge the opposite way to the other two routes.", "barrier_meV_per_formula_unit": {"r²SCAN+rVV10": 151.3, "r²SCAN": 165.4, "PBEsol": 149.5, "LDA": 143.0, "HSE06": 180.1}, "polarisation_uC_per_cm2": {"r²SCAN+rVV10": 74.2, "r²SCAN": 76.2, "PBEsol": 73.2, "LDA": 72.3}, "steepest_slope_as_a_field_there_and_back_MV_per_cm": {"r²SCAN+rVV10": [17.7, 15.3], "r²SCAN": [18.1, 15.9], "PBEsol": [18.1, 15.4], "LDA": [19.0, 16.2]}, "reversed_state's_energy_meV_per_formula_unit": {"r²SCAN+rVV10": 12.0, "r²SCAN": 11.6, "PBEsol": 10.9, "LDA": 11.3}, "r²SCAN+rVV10": {"anions'_mean_travel_against_the_cations_A": 0.761, "effective_charge_of_an_anion_over_that_travel_e": -2.03, "images": {"charge_switched_uC_per_cm2": [0.0, 7.3, 18.1, 32.8, 52.1, 76.1, 96.1, 114.5, 128.7, 140.3, 148.4], "energy_meV_per_formula_unit": [0.0, 8.1, 40.2, 89.9, 132.1, 151.3, 134.9, 95.8, 56.7, 21.9, 12.0], "largest_force_left_eV_per_A": 0.03}}, "top": {"r²SCAN+rVV10": {"a_b_c_A": [5.221, 4.92, 4.975], "volume_per_cation_site_A3": 31.95, "by_element": {"Al": {"coordination": 4.7, "bond_A": 1.898, "bader_charge_e": 2.59}, "Hf": {"coordination": 6.3, "bond_A": 2.116, "bader_charge_e": 2.71}, "Ti": {"coordination": 5.5, "bond_A": 1.971, "bader_charge_e": 2.33}, "O": {"coordination": 3.1, "bond_A": 2.083, "bader_charge_e": -1.37}}, "mean_anion_shifts_from_fluorite_A": {"tetragonal_along_a": 0.366, "polar_along_c": 0.617, "antipolar_along_c": 0.62}}, "gap_eV": {"r²SCAN+rVV10": 3.51, "HSE06": 4.8}}}}, "easiest_uniform_route": {"r²SCAN+rVV10": "with the layers changing roles", "r²SCAN": "with the layers changing roles", "PBEsol": "with the layers changing roles or by the tetragonal structure (within 2 meV)", "HSE06": "with the layers changing roles"}, "lowest_free_path_found": {"search": "PET-MAD relaxed 14 paths, towards 3 reversed states. The one that was kept, by its r²SCAN+rVV10 top, began as the route with the layers changing roles, taken as a moving front. It has 2 high summits in PET-MAD, of which r²SCAN+rVV10 refined 2.", "barrier_meV_per_formula_unit": {"r²SCAN+rVV10": 34.9, "r²SCAN": 30.4, "PBEsol": 35.5, "LDA": 35.9, "HSE06": 29.6}, "r²SCAN+rVV10": {"barrier_eV_per_cell": 1.12, "barrier_over_the_lowest_uniform_one": 0.52, "rows_of_oxygen_at_the_top": {"under a fifth of the way": 1, "on their way": 7, "over four fifths of the way": 8}}, "top": {"r²SCAN+rVV10": {"a_b_c_A": [5.221, 5.004, 5.042], "volume_per_cation_site_A3": 32.93, "by_element": {"Al": {"coordination": 4.5, "bond_A": 1.847, "bader_charge_e": 2.59}, "Hf": {"coordination": 6.2, "bond_A": 2.115, "bader_charge_e": 2.73}, "Ti": {"coordination": 5.5, "bond_A": 1.941, "bader_charge_e": 2.36}, "O": {"coordination": 3.0, "bond_A": 2.086, "bader_charge_e": -1.38}}, "mean_anion_shifts_from_fluorite_A": {"tetragonal_along_a": 0.337, "polar_along_c": -0.096, "antipolar_along_c": 0.127}}, "gap_eV": {"r²SCAN+rVV10": 3.61, "HSE06": 4.93}}}, "changes": {"from": "HfO2, stress-free", "the barrier to uniform reversal by the tetragonal structure, in meV per formula unit": {"r²SCAN+rVV10": -14.0, "r²SCAN": -18.1, "PBEsol": -10.8, "LDA": -12.1, "HSE06": -14.1, "methods_agree_on_the_sign": "yes"}, "the barrier to uniform reversal with the layers changing roles, in meV per formula unit": {"r²SCAN": -21.4, "HSE06": -17.2, "methods_agree_on_the_sign": "yes among these, but there is no value in LDA"}, "the barrier to uniform reversal across the cation planes, in meV per formula unit": {"r²SCAN+rVV10": -16.4, "r²SCAN": -16.6, "PBEsol": -21.0, "LDA": -23.2, "HSE06": -20.0, "methods_agree_on_the_sign": "yes"}, "the barrier on the lowest free path found, in meV per formula unit": {"methods_agree_on_the_sign": "yes", "note": "The two paths lead to different reversed states, by different routes, which the methods can rank differently."}, "the polarisation that reverses by the tetragonal structure, in μC/cm²": {"r²SCAN+rVV10": -8.4, "r²SCAN": -9.7, "PBEsol": -8.1, "LDA": -7.9, "methods_agree_on_the_sign": "yes"}, "the polarisation that reverses across the cation planes, in μC/cm²": {"r²SCAN+rVV10": 6.0, "r²SCAN": 6.9, "PBEsol": 5.5, "LDA": 4.9, "methods_agree_on_the_sign": "yes"}}, "r²SCAN+rVV10_structure_at_the_top_with_the_layers_changing_roles": {"cell_A": [[10.964, 0.0, 0.0], [0.0, 9.893, 0.0], [0.0, 0.0, 10.189]], "fractional_positions": {"Al": "0.0233 0.0072 0.0194; 0.5426 0.4983 0.5177", "Hf": "0.0274 0.9934 0.5242; 0.9752 0.2389 0.2599; 0.9820 0.2411 0.7762; 0.0203 0.4957 0.0240; 0.0212 0.4994 0.5144; 0.9861 0.7621 0.2618; 0.9676 0.7571 0.7725; 0.2279 0.0052 0.2654; 0.2433 0.0157 0.7524; 0.2701 0.2611 0.0320; 0.2824 0.2670 0.5201; 0.2139 0.5010 0.7711; 0.2783 0.7472 0.0308; 0.2757 0.7359 0.5037; 0.5108 0.9993 0.0198; 0.5172 0.9990 0.5209; 0.4775 0.2630 0.2803; 0.4733 0.2649 0.7779; 0.5340 0.5035 0.0187; 0.4847 0.7474 0.2726; 0.4630 0.7411 0.7538; 0.7191 0.9993 0.2672; 0.7162 0.9988 0.7688; 0.7732 0.2466 0.0154; 0.7785 0.2489 0.5200; 0.7286 0.4960 0.2735; 0.7215 0.5007 0.7609; 0.7774 0.7608 0.0219; 0.7762 0.7504 0.5134", "Ti": "0.2166 0.4996 0.2688", "O": "0.1640 0.1178 0.1145; 0.0767 0.1052 0.3610; 0.1724 0.1201 0.6066; 0.0842 0.0847 0.8678; 0.0878 0.3776 0.1728; 0.1737 0.3914 0.4190; 0.0779 0.3808 0.6691; 0.1559 0.3745 0.9179; 0.1769 0.6014 0.1133; 0.0797 0.6126 0.3562; 0.1695 0.6118 0.6093; 0.0759 0.6231 0.8707; 0.0984 0.8749 0.1280; 0.1617 0.8706 0.4052; 0.0911 0.8847 0.6854; 0.4193 0.1476 0.1154; 0.3291 0.1419 0.3642; 0.4108 0.1278 0.6283; 0.3231 0.1521 0.8694; 0.3299 0.3803 0.1900; 0.4322 0.3711 0.4435; 0.3257 0.3673 0.6860; 0.4120 0.3798 0.9332; 0.4271 0.6509 0.0978; 0.3227 0.6328 0.3355; 0.4283 0.6277 0.5919; 0.3183 0.6456 0.8567; 0.3439 0.8793 0.1671; 0.4139 0.8652 0.4166; 0.3295 0.8620 0.6556; 0.3846 0.8859 0.9078; 0.6669 0.1114 0.1089; 0.5743 0.1111 0.3625; 0.6669 0.1121 0.6082; 0.5711 0.1129 0.8630; 0.5879 0.3806 0.1712; 0.6689 0.3809 0.4271; 0.5737 0.3925 0.6689; 0.6625 0.3785 0.9154; 0.6769 0.6152 0.1135; 0.5743 0.5995 0.3620; 0.6719 0.6086 0.5989; 0.5734 0.6148 0.8549; 0.5854 0.8775 0.1634; 0.6581 0.8730 0.4148; 0.5783 0.8788 0.6702; 0.6600 0.8822 0.9219; 0.9237 0.1274 0.0991; 0.8266 0.1359 0.3567; 0.9265 0.1359 0.6109; 0.8250 0.1390 0.8532; 0.8375 0.3670 0.1661; 0.9200 0.3638 0.4156; 0.8340 0.3661 0.6733; 0.9156 0.3666 0.9200; 0.9261 0.6435 0.1092; 0.8348 0.6389 0.3558; 0.9216 0.6396 0.6094; 0.8216 0.6456 0.8582; 0.8368 0.8713 0.1775; 0.9187 0.8701 0.4193; 0.8327 0.8741 0.6674; 0.9282 0.8780 0.9298"}}, "notes_on_the_results": {"doubts": ["In LDA the band with the layers changing roles settled on another way than in r²SCAN+rVV10, so its top (54.6 meV per formula unit) isn't counted as this route's barrier.", "The free path's top lies at 1.16 eV a cell in PET-MAD and 1.12 in r²SCAN+rVV10, where an atom has moved 0.70 Å from the path. So the search is a poor guide here, and it wasn't tested that this saddle still joins the two states."]}, "run_times": ["tighter r²SCAN+rVV10 relaxations of the phases in our DFT code, 15 runs (95 atoms): 60 to 290 s each on 8 vCPUs (AMD EPYC, Intel Xeon).", "one route's r²SCAN+rVV10 relaxations and elastic bands in our DFT code, with starts and steps from PET-MAD, 4 runs (95 atoms): 633 to 1,250 s each on 8 vCPUs (AMD EPYC, Intel Xeon).", "a search for paths with PET-MAD, and its r²SCAN+rVV10 saddles in our DFT code, 2 runs (95 atoms): 1,476 to 2,269 s each on 16 vCPUs (AMD EPYC, Intel Xeon).", "r²SCAN+rVV10 single points in our DFT code, with a search for lower electronic states and Bader charges (95 atoms): 6,126 s on 8 vCPUs (Intel Xeon).", "the phases, bands and saddle relaxed again in r²SCAN, in our DFT code, with steps from PET-MAD (95 atoms): 2,892 s on 8 vCPUs (AMD EPYC).", "tighter r²SCAN relaxations of the phases in our DFT code (95 atoms): 918 s on 8 vCPUs (Intel Xeon).", "r²SCAN single points in our DFT code, with a search for lower electronic states (95 atoms): 1,159 s on 8 vCPUs (AMD EPYC).", "the phases, bands and saddle relaxed again in PBEsol, in our DFT code, with steps from PET-MAD (95 atoms): 1,965 s on 8 vCPUs (AMD EPYC).", "tighter PBEsol relaxations of the phases in our DFT code (95 atoms): 305 s on 8 vCPUs (AMD EPYC).", "PBEsol single points in our DFT code, with a search for lower electronic states (95 atoms): 629 s on 8 vCPUs (Intel Xeon).", "the phases, bands and saddle relaxed again in LDA, in our DFT code, with steps from PET-MAD (95 atoms): 2,411 s on 8 vCPUs (AMD EPYC).", "tighter LDA relaxations of the phases in our DFT code (95 atoms): 404 s on 8 vCPUs (Intel Xeon).", "LDA single points in our DFT code, with a search for lower electronic states (95 atoms): 163 s on 8 vCPUs (AMD EPYC).", "HSE06 single points in our DFT code, with a search for lower electronic states (95 atoms): 4,207 s on 16 vCPUs (Intel Xeon).", "r²SCAN+rVV10 single points in our DFT code, with a search for lower electronic states and Berry phases (95 atoms): 6,383 s on 8 vCPUs (Intel Xeon).", "r²SCAN single points in our DFT code, with a search for lower electronic states and Berry phases (95 atoms): 2,645 s on 8 vCPUs (Intel Xeon).", "PBEsol single points in our DFT code, with a search for lower electronic states and Berry phases (95 atoms): 1,812 s on 8 vCPUs (Intel Xeon).", "LDA single points in our DFT code, with a search for lower electronic states and Berry phases (95 atoms): 840 s on 8 vCPUs (AMD EPYC).", "r²SCAN+rVV10 single points in our DFT code, with a search for lower electronic states, 2 runs (95 atoms): 358 to 856 s each on 8 vCPUs (AMD EPYC, Intel Xeon).", "HSE06 single points in our DFT code, with a search for lower electronic states (95 atoms): 118 s on one H100."]}